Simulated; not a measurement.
{"formula": "BaAg8S5", "space_group": "P2_1/m", "property": "band gap under pressure", "method": {"name": "r²SCAN, from cells of slightly less and more volume with the shape and atoms relaxed, at 0 K", "program": "dft", "known_error": "In our tests of r²SCAN on nine mostly stiff crystals without moments, the gap's dE/d ln V was on average 1.0 eV from the measured one and its dE/dP 7 meV per GPa, though a soft crystal's error per GPa can be many times that."}, "notes": ["The remaining notes are on the crystal's structure and ground state.", "r²SCAN puts Cu's and Ag's filled d levels too high, so such a compound's gap is typically 0.6 to 1.1 eV too narrow, and can close."], "caution": "Some of these results are doubtful; see the notes after them.", "values": {"gap_slope_with_pressure_meV_per_GPa": -1.1, "gap_slope_with_log_volume_eV": 0.06, "least_direct_gap_slope_with_log_volume_eV": -0.16, "hydrostatic_bulk_modulus_GPa": 52.2}, "structure": {"cell": {"a": 7.863, "b": 17.432, "c": 9.006, "beta": 108.35}, "sites": [["Ag", "2a", 0, 0, 0], ["Ag", "2d", 0.5, 0, 0.5], ["Ag", "4f", 0.0654, 0.1614, 0.8733], ["Ag", "4f", 0.0628, 0.0047, 0.3525], ["Ag", "4f", 0.1115, 0.1608, 0.543], ["Ag", "4f", 0.1228, 0.1627, 0.221], ["Ag", "4f", 0.2464, 0.5979, 0.9219], ["Ag", "4f", 0.3141, 0.0477, 0.7859], ["Ag", "4f", 0.3691, 0.0479, 0.15], ["Ba", "2e", 0.5707, 0.25, 0.7499], ["Ba", "2e", 0.6079, 0.25, 0.2899], ["S", "2e", 0.8868, 0.25, 0.0708], ["S", "2e", 0.9155, 0.25, 0.6247], ["S", "4f", 0.2195, 0.5707, 0.638], ["S", "4f", 0.2279, 0.5736, 0.2015], ["S", "4f", 0.3756, 0.135, 0.4569], ["S", "4f", 0.404, 0.1512, 0.975]], "relaxed_in": "r²SCAN", "starting_structure": "a measured one from the Crystallography Open Database"}, "ground_state": {"method": "r²SCAN", "program": "dft", "energy_above_hull_meV_per_atom": 0, "band_gap_eV": 0.84, "magnetic_order": "none"}, "notes_on_the_results": {"notes": ["With 2% less and more volume (steps of 0.02 in ln V), and the shape and atoms relaxed, the pressure changes by +1.11 and −0.98 GPa, which is a bulk modulus of 52.2 GPa. Each 1% of volume changes a by 0.39%, b by 0.23% and c by 0.40%, and the angles too.", "The r²SCAN gap changes by −1 meV when squeezed and by +2 meV when stretched, so dE/d ln V is 0.06 eV and dE/dP is −1.1 meV per GPa.", "The least direct gap changes by +3 meV when squeezed and by −3 meV when stretched, so its dE/d ln V is −0.16 eV and its dE/dP is 3.0 meV per GPa.", "A slope of under 1 eV in the volume is within the method's error, so even its sign is unsure."]}, "run_times": {"this_property": ["r²SCAN relaxation in a fixed cell, 7 runs (56 atoms, 40 k-points): from 56 s (1 step) to 3.7 min (5 steps) on 16 vCPUs (Intel Xeon), summing to 18 min.", "r²SCAN single point with band energies, 3 runs (56 atoms, 20 k-points, bands at 40 k-points): 84 s to 2.6 min each on 16 vCPUs (Intel Xeon), summing to 6.2 min.", "Together these used 6.5 vCPU-hours."]}}